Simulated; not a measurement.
{"title": "MeOH replacing F on (*Ge)(*GeF)₂GeF, on Ge(110), with one F on each top Ge atom", "sort": "exchange of an end group", "process": "chemical etching, by neutral molecules or atoms in a vacuum, with no ions, light or solvent", "equation": "(*Ge)(*GeF)₂GeF + MeOH(g) → (*Ge)(*GeF)₂Ge(OCH₃) + HF(g)", "notation": "A star marks an atom that is bound to the rest of the solid, a dot a dangling bond, and (g) one molecule or atom in the gas.", "surface": "Ge(110), with one F on each top Ge atom. It was made from the H-ended face, with F in place of each H.", "molecules": ["MeOH, methanol"], "series": [{"series": "A molecule breaks one of a surface atom's bonds (the proton's relay: none; the surface: Ge(110), with one F on each top Ge atom; the site: 1; the bond: to F; the atom's end groups: F; the atom's bonds to the solid: 3)", "what_changes": "the etchant", "here": "MeOH"}, {"series": "A molecule breaks one of a surface atom's bonds (the etchant: MeOH; the proton's relay: none; the atom's end groups: F; the atom's bonds to the solid: 3; the kind of bond: an end group's)", "what_changes": "the surface and its site", "here": "Ge(110), with one F on each top Ge atom; site 1; (*Ge)(*GeF)₂GeF; bond to F"}], "method": {"slab": "The slab was cut from the bulk crystal, with 5 atomic layers and an H-capped back. The lowest layer and its H are held. For this record DFT relaxed all but the 24 held atoms of the slab's 84 (Ge₆₀H₁₂F₁₂), in a periodic cell of 12.00 by 11.31 Å at 90° (1.36 nm²) that is 27.5 Å high.", "dft": "Plane-wave PAW DFT, with a cutoff of 570 eV (around which the plane waves fade out), a 2×2 mesh of k-points shifted from Γ by 0.5 and 0.5 of a step, Gaussian smearing of 0.01 eV and a dipole correction. Each gas is one molecule in a box, at the same cutoff. Structures were converged on r²SCAN+rVV10's own forces, to 0.03 eV/Å unless a doubt says otherwise, by our optimiser, in which a learned potential only chooses the next point. Each energy is then a single point with a search for lower electronic states, magnetic ones included. The values in HSE06-D3(BJ), rev-vdW-DF2, RPBE and ωB97M-V are such single points on r²SCAN+rVV10's structures, and not those methods' own minima or saddles. RPBE has no dispersion term, so can put a state that dispersion binds, as it does a large adsorbed molecule, far too high.", "search": "Paths were searched with the potential PET-MAD (PET-MAD-S 1.6, learned from r²SCAN without spin), with D3(BJ) added. From 1 choice of reacting atoms it relaxed 110 poses with the bonds half made, tried to climb from 16 of them to saddles, and drove the bonds from 10 other starts, and found 26 paths, repeats included. 3 of the lowest paths were then tried in DFT. The record gives one that runs downhill from the gas if there is one, and otherwise the lowest, preferring those without side reactions. Each saddle has a negative curvature in DFT, and was followed down on both sides. A lower path, or another reaction altogether, may exist. Any barrier between the gas and the path's start wasn't searched for in DFT. Beside those counts, a second search from 31 new starts, with another learned potential, offered DFT two further paths. The path that is given came from it. The lowest product was also sought by a second search, from new starts.", "zero_point_terms": "They are harmonic, from the vibrations of 11 atoms at and around the reacting bonds, with all the others held.", "warnings": "The optimiser's points go through the program's interface for dynamics, which can warn of a trajectory's energy whenever the search jumps to an unrelated structure. A real change of electronic state at a given structure shows against its single point, and is then listed as a doubt."}, "known_errors": ["Where 17 saddles from the same search were set against experiments, mostly for small molecules on silicon and metals, r²SCAN+rVV10's energy from the gas was off by 0.38 eV on average (70% of their mean size), and too low in 16. Against seven measured activation energies of eliminations from silanes, halodisilanes and germanes in the gas, r²SCAN+rVV10 with zero-point terms was off by 0.18 eV on average (8%), and missed our mark on the changes between like reactions (0.28 eV off, or about 100% of their mean size). On those molecules ωB97M-V (7%) and CCSD(T) (5%) met our marks. The highest step of one atom's removal didn't predict the measured activation energies of eight whole etches of Si and SiO₂, and missed our mark. Three of those, all by halogens or their atoms, had a stage for which no path to a stable product was found, and the other five were off by 0.8 eV on average (about 80%).", "In a random 44 steps with a whole barrier, a harder search from another seed moved that by a mean 0.04 eV (3%), and lowered no highest saddle by over 0.05 eV, but in two it found only a barrier 0.3 or 0.5 eV (5 or 48%) higher. Of eight with a partial or stray path, it lowered one by 1.05 eV (75% of those barriers' mean). Of 11 with no barrier, it gave a saddle in one. ", "Energies are electronic ones, extrapolated to no smearing, with no zero-point, thermal or entropy terms and no spin–orbit coupling. They hold for this slab and coverage, and the slab's size wasn't varied for this case."], "reacting_bonds": {"mechanism_searched": "The reacting Ge atom gains OCH₃, and the F atom from which it parts gains H.", "site_and_mechanism": "directly", "bonds_to_form": ["Ge49–O86", "F73–H90"], "bonds_to_break": ["O86–H90", "Ge49–F73"]}, "outcome": "Two saddles were found on the path. The step's largest rise is from the adsorbed complex to the products apart.", "values": [{"quantity": "barrier", "definition": "The energy of saddle 1 less that of the adsorbed complex. It's the path's largest rise from a minimum to a later saddle. The path itself starts 0.07 eV above the latter, and no barrier between those two was calculated.", "eV": {"r²SCAN+rVV10": 0.61, "HSE06-D3(BJ)": 0.65, "rev-vdW-DF2": 0.46, "RPBE": 0.64, "ωB97M-V": 0.62}, "agreement": "The slab's 4 methods with dispersion span 0.19 eV, or 31% of r²SCAN+rVV10's value.", "zero_point_term_to_add_eV": {"r²SCAN+rVV10": -0.02}}, {"quantity": "saddle's energy from the gas", "definition": "The energy of saddle 1 less that of the reactants apart. It's negative where the saddle lies below the gas's level.", "eV": {"r²SCAN+rVV10": -0.16, "HSE06-D3(BJ)": 0.0, "rev-vdW-DF2": -0.21, "RPBE": 0.52, "ωB97M-V": -0.13}, "agreement": "The slab's 4 methods with dispersion span 0.21 eV, or 131% of r²SCAN+rVV10's value. RPBE, without dispersion, has the opposite sign to r²SCAN+rVV10.", "zero_point_term_to_add_eV": {"r²SCAN+rVV10": 0.05}}, {"quantity": "reverse barrier", "definition": "The energy of saddle 1 less that of intermediate 1. It's the largest such rise on the way back from the path's end. Each method takes its own largest such value, among the sound states that it calculated, so in RPBE it's from the path's end to saddle 1.", "eV": {"r²SCAN+rVV10": 0.37, "HSE06-D3(BJ)": 0.39, "rev-vdW-DF2": 0.25, "RPBE": 0.22, "ωB97M-V": 0.38}, "agreement": "The slab's 4 methods with dispersion span 0.14 eV, or 38% of r²SCAN+rVV10's value.", "zero_point_term_to_add_eV": {"r²SCAN+rVV10": 0.04}}, {"quantity": "largest rise", "definition": "Each method's own largest rise from one state to a later one, between the reactants and the products, among the states that it calculated. In r²SCAN+rVV10 it's from the adsorbed complex to the products apart.", "eV": {"r²SCAN+rVV10": 0.72, "HSE06-D3(BJ)": 0.65, "rev-vdW-DF2": 0.6, "RPBE": 0.64, "ωB97M-V": 0.65}, "agreement": "The slab's 4 methods with dispersion span 0.12 eV, or 17% of r²SCAN+rVV10's value.", "zero_point_term_to_add_eV": {"r²SCAN+rVV10": -0.13}}, {"quantity": "adsorption energy", "definition": "The energy of the adsorbed complex less that of the reactants apart. It's negative where the gas binds, before it reacts. Only places near the reacting sites were searched.", "eV": {"r²SCAN+rVV10": -0.77, "HSE06-D3(BJ)": -0.64, "rev-vdW-DF2": -0.67, "RPBE": -0.12, "ωB97M-V": -0.75}, "agreement": "The slab's 4 methods with dispersion agree on the sign, and span 0.13 eV, or 17% of r²SCAN+rVV10's value. RPBE, without dispersion, has the same sign as r²SCAN+rVV10.", "zero_point_term_to_add_eV": {"r²SCAN+rVV10": 0.07}}, {"quantity": "reaction energy", "definition": "The energy of the products apart less that of the reactants apart. It's negative where the step releases energy. The surface after was relaxed from this path's end, and may not be in its lowest form.", "eV": {"r²SCAN+rVV10": -0.05, "HSE06-D3(BJ)": -0.09, "rev-vdW-DF2": -0.07, "RPBE": 0.22, "ωB97M-V": -0.1}, "agreement": "The slab's 4 methods with dispersion agree on the sign, and span 0.05 eV. RPBE, without dispersion, has the opposite sign to r²SCAN+rVV10.", "zero_point_term_to_add_eV": {"r²SCAN+rVV10": -0.06}}, {"quantity": "reaction energy before anything leaves", "definition": "The energy of the path's end less that of the reactants apart.", "eV": {"r²SCAN+rVV10": -0.49, "HSE06-D3(BJ)": -0.36, "rev-vdW-DF2": -0.4, "RPBE": 0.31, "ωB97M-V": -0.46}, "agreement": "The slab's 4 methods with dispersion agree on the sign, and span 0.13 eV, or 27% of r²SCAN+rVV10's value. RPBE, without dispersion, has the opposite sign to r²SCAN+rVV10.", "zero_point_term_to_add_eV": {"r²SCAN+rVV10": 0.03}}, {"quantity": "desorption energy of what leaves", "definition": "The energy of the products apart less that of the path's end. It includes the surface's relaxation afterwards, and no barrier to it was searched for.", "eV": {"r²SCAN+rVV10": 0.44, "HSE06-D3(BJ)": 0.27, "rev-vdW-DF2": 0.32, "RPBE": -0.09, "ωB97M-V": 0.36}, "agreement": "The slab's 4 methods with dispersion agree on the sign, and span 0.17 eV, or 39% of r²SCAN+rVV10's value. RPBE, without dispersion, has the opposite sign to r²SCAN+rVV10.", "zero_point_term_to_add_eV": {"r²SCAN+rVV10": -0.09}}], "rate_constants": {"about": "log₁₀ of rates in s⁻¹ over one saddle at one site, by harmonic transition-state theory. Each takes its method's energies, and r²SCAN+rVV10's quantum vibrations of the atoms that the zero-point terms cover, with those under 50 cm⁻¹ raised to that. The spread is that of the methods with dispersion. It isn't the whole error, since tunnelling, other paths, anharmonic motion and the other atoms' entropy are left out. None is given where a barrier is too low for the theory, or from a molecule that the method binds by under 3kT. They haven't been checked against measurements, and aren't rates of growth or etching.", "tables": [{"of": "From the gas over saddle 1. It's for a free site and an ideal gas at 1 Torr, and holds while adsorbed molecules mostly desorb again. None is given where they would mostly fill the site. The products lie above this saddle, so the whole step can be far slower.", "rates": [{"celsius": 25, "log10_per_second": {"r²SCAN+rVV10": null, "HSE06-D3(BJ)": -0.2, "rev-vdW-DF2": 3.4, "RPBE": -9.0, "ωB97M-V": 2.0}}, {"celsius": 250, "log10_per_second": {"r²SCAN+rVV10": 1.8, "HSE06-D3(BJ)": 0.2, "rev-vdW-DF2": 2.3, "RPBE": -4.8, "ωB97M-V": 1.5}, "spread_in_decades": 2.1}, {"celsius": 600, "log10_per_second": {"r²SCAN+rVV10": 1.6, "HSE06-D3(BJ)": 0.6, "rev-vdW-DF2": 1.9, "RPBE": -2.4, "ωB97M-V": 1.4}, "spread_in_decades": 1.3}]}, {"of": "From the adsorbed complex over saddle 1. The molecule can desorb instead, so this doesn't rank gases by how readily they react. The products lie above this saddle, so the whole step can be far slower.", "rates": [{"celsius": 25, "log10_per_second": {"r²SCAN+rVV10": 2.2, "HSE06-D3(BJ)": 1.6, "rev-vdW-DF2": 4.8, "RPBE": null, "ωB97M-V": 2.1}, "spread_in_decades": 3.2}, {"celsius": 250, "log10_per_second": {"r²SCAN+rVV10": 6.5, "HSE06-D3(BJ)": 6.1, "rev-vdW-DF2": 7.9, "RPBE": null, "ωB97M-V": 6.4}, "spread_in_decades": 1.8}, {"celsius": 600, "log10_per_second": {"r²SCAN+rVV10": 8.7, "HSE06-D3(BJ)": 8.5, "rev-vdW-DF2": 9.6, "RPBE": null, "ωB97M-V": 8.6}, "spread_in_decades": 1.1}]}, {"of": "Backwards from intermediate 1 over saddle 1. The molecule can desorb instead, so this doesn't rank gases by how readily they react.", "rates": [{"celsius": 25, "log10_per_second": {"r²SCAN+rVV10": 5.9, "HSE06-D3(BJ)": 5.5, "rev-vdW-DF2": 7.9, "RPBE": null, "ωB97M-V": 5.7}, "spread_in_decades": 2.4}, {"celsius": 250, "log10_per_second": {"r²SCAN+rVV10": 9.0, "HSE06-D3(BJ)": 8.8, "rev-vdW-DF2": 10.2, "RPBE": null, "ωB97M-V": 8.9}, "spread_in_decades": 1.4}, {"celsius": 600, "log10_per_second": {"r²SCAN+rVV10": 10.7, "HSE06-D3(BJ)": 10.6, "rev-vdW-DF2": 11.4, "RPBE": null, "ωB97M-V": 10.6}, "spread_in_decades": 0.8}]}]}, "notes": ["A separate search over sites and conformers found no product of this equation alone that lies more than 0.05 eV below this path's."], "states": {"about": "All of these are r²SCAN+rVV10's, unless a key names another method. An atom's number is its place in the cell, and a bonded neighbour is any atom within about 1.3 times the sum of the covalent radii, which at a saddle can be a mere contact. Energies count from the surface before the step, with any arriving gas far away. An imaginary wavenumber is from DFT's curvature along a direction that the optimiser's model gave, so its size is a lower limit. Stiff vibrations are the harmonic ones above 1300 cm⁻¹, of the atoms around the reacting bonds alone. Bader's charges are left out where their basins were doubtful, and on a slab with covalent bonds between like atoms, where their signs can mislead. Löwdin's are on another scale, and are too positive by the electrons that their orbitals miss, as their mean shows. A slab's gap and edges are those of the whole thin slab at its k-points, surface states and underside included, so they aren't the material's own. Those points omit Γ, so they can overstate even the slab's gap, and serve only to compare states. Where a molecule has no bound empty level, its LUMO is a state of its box. The dipole is the whole cell's, and is positive where its positive end is on top.", "in_order": [{"state": "the surface before the step", "is": "a minimum", "lengths_Å": {"Ge49–F73": 1.73}, "bonded_neighbours_Å": {"Ge49": "F73 1.73, Ge57 2.43, Ge55 2.43, Ge45 2.45", "F73": "Ge49 1.73"}, "loewdin_charges_e": {"Ge49": 0.57, "F73": -0.44, "mean of all atoms": 0.03}, "gap_eV": {"r²SCAN+rVV10": 2.06, "HSE06-D3(BJ)": 2.45}, "band_edges_from_the_vacuum_eV": {"r²SCAN+rVV10": {"highest_filled": -7.53, "lowest_empty": -5.47}, "HSE06-D3(BJ)": {"highest_filled": -7.82, "lowest_empty": -5.37}}, "dipole_e_Å": -1.92}, {"state": "the arriving gas", "is": "a molecule of CH₄O", "lengths_Å": {"O86–H90": 0.96}, "stiff_vibrations_per_cm": [1376, 1476, 1495, 1508, 2987, 3036, 3113, 3831], "bonded_neighbours_Å": {"O86": "H90 0.96, C85 1.42", "H90": "O86 0.96"}, "loewdin_charges_e": {"O86": -0.55, "H90": 0.42, "mean of all atoms": 0.05}, "homo_lumo_gap_eV": {"r²SCAN+rVV10": 6.43, "HSE06-D3(BJ)": 7.07}}, {"state": "the adsorbed complex", "is": "a minimum off the path, the lowest that was found with the gas whole, which may lie at another site", "energy_eV": -0.77, "lengths_Å": {"O86–H90": 0.97, "O86–Ge49": 2.33, "O86–Ge55": 3.1}, "stiff_vibrations_per_cm": [1371, 1466, 1495, 1507, 3041, 3119, 3169, 3734], "bonded_neighbours_Å": {"Ge49": "F73 1.74, O86 2.33, Ge55 2.43, Ge57 2.43, Ge45 2.52", "Ge55": "F79 1.75, Ge53 2.42, Ge49 2.43, Ge38 2.45", "O86": "H90 0.97, C85 1.44, Ge49 2.33", "H90": "O86 0.97"}, "loewdin_charges_e": {"Ge49": 0.65, "Ge55": 0.55, "O86": -0.48, "H90": 0.43, "mean of all atoms": 0.03}, "gap_eV": {"r²SCAN+rVV10": 2.06, "HSE06-D3(BJ)": 2.44}, "dipole_e_Å": -1.35}, {"state": "the path's start", "is": "a minimum", "energy_eV": -0.7, "lengths_Å": {"Ge49–O86": 2.4, "F73–H90": 2.21, "O86–H90": 0.96, "Ge49–F73": 1.76}}, {"state": "saddle 1", "is": "a saddle", "energy_eV": -0.16, "lengths_Å": {"Ge49–O86": 2.0, "F73–H90": 1.61, "O86–H90": 0.99, "Ge49–F73": 2.29}, "angles_deg": {"H90–O86–Ge49": 96, "F73–Ge49–O86": 66, "O86–H90–F73": 127, "Ge49–F73–H90": 71}, "imaginary_wavenumber_per_cm": 168, "stiff_vibrations_per_cm": [1328, 1473, 1490, 1502, 3049, 3144, 3174, 3245], "bonded_neighbours_Å": {"Ge49": "O86 2.00, F73 2.29, Ge57 2.44, Ge45 2.44, Ge55 2.45", "F73": "Ge49 2.29", "O86": "H90 0.99, C85 1.46, Ge49 2.00", "H90": "O86 0.99"}, "loewdin_charges_e": {"Ge49": 0.47, "F73": -0.58, "O86": -0.42, "H90": 0.43, "mean of all atoms": 0.03}, "gap_eV": {"r²SCAN+rVV10": 1.93, "HSE06-D3(BJ)": 2.33}, "dipole_e_Å": -1.28}, {"state": "intermediate 1", "is": "a minimum", "energy_eV": -0.53, "lengths_Å": {"Ge49–O86": 1.88, "F73–H90": 1.23, "O86–H90": 1.11, "Ge49–F73": 3.12}, "stiff_vibrations_per_cm": [1329, 1478, 1487, 1500, 1745, 3051, 3148, 3159], "bonded_neighbours_Å": {"Ge49": "O86 1.88, Ge57 2.42, Ge55 2.42, Ge45 2.46", "F73": "H90 1.23, Ge58 2.30", "O86": "H90 1.11, C85 1.46, Ge49 1.88", "H90": "O86 1.11, F73 1.23"}, "loewdin_charges_e": {"Ge49": 0.39, "F73": -0.53, "O86": -0.44, "H90": 0.41, "mean of all atoms": 0.03}, "gap_eV": {"r²SCAN+rVV10": 2.02, "HSE06-D3(BJ)": 2.42}, "dipole_e_Å": -1.4, "other_bonds_since_the_reactants": "Ge58–F73 formed"}, {"state": "saddle 2", "is": "a saddle", "energy_eV": -0.43, "lengths_Å": {"Ge49–O86": 1.82, "F73–H90": 1.01, "O86–H90": 1.36, "Ge49–F73": 3.6}, "angles_deg": {"H90–O86–Ge49": 120, "F73–Ge49–O86": 36, "O86–H90–F73": 175, "Ge49–F73–H90": 29}, "imaginary_wavenumber_per_cm": 61, "stiff_vibrations_per_cm": [1475, 1484, 1499, 2306, 3029, 3114, 3137], "bonded_neighbours_Å": {"Ge49": "O86 1.82, Ge57 2.42, Ge55 2.43, Ge45 2.46", "F73": "H90 1.01", "O86": "C85 1.45, Ge49 1.82", "H90": "F73 1.01"}, "loewdin_charges_e": {"Ge49": 0.43, "F73": -0.48, "O86": -0.49, "H90": 0.44, "mean of all atoms": 0.03}, "gap_eV": {"r²SCAN+rVV10": 2.04, "HSE06-D3(BJ)": 2.43}, "dipole_e_Å": -1.51}, {"state": "the path's end", "is": "a minimum", "energy_eV": -0.49, "lengths_Å": {"Ge49–O86": 1.8, "F73–H90": 0.96, "O86–H90": 1.58, "Ge49–F73": 4.07}, "stiff_vibrations_per_cm": [1476, 1483, 1499, 3016, 3103, 3125, 3135], "bonded_neighbours_Å": {"Ge49": "O86 1.80, Ge57 2.44, Ge55 2.44, Ge45 2.45", "F73": "H90 0.96", "O86": "C85 1.45, Ge49 1.80", "H90": "F73 0.96"}, "loewdin_charges_e": {"Ge49": 0.45, "F73": -0.46, "O86": -0.51, "H90": 0.45, "mean of all atoms": 0.03}, "gap_eV": {"r²SCAN+rVV10": 2.04, "HSE06-D3(BJ)": 2.43}, "dipole_e_Å": -1.6}, {"state": "the surface after the step", "is": "a minimum", "lengths_Å": {"Ge49–O86": 1.77}, "stiff_vibrations_per_cm": [1471, 1478, 1487, 3005, 3078, 3131], "bonded_neighbours_Å": {"Ge49": "O86 1.77, Ge45 2.42, Ge55 2.43, Ge57 2.44", "O86": "C85 1.44, Ge49 1.77"}, "loewdin_charges_e": {"Ge49": 0.47, "O86": -0.52, "mean of all atoms": 0.03}, "gap_eV": {"r²SCAN+rVV10": 2.05, "HSE06-D3(BJ)": 2.44}, "band_edges_from_the_vacuum_eV": {"r²SCAN+rVV10": {"highest_filled": -7.08, "lowest_empty": -5.03}, "HSE06-D3(BJ)": {"highest_filled": -7.37, "lowest_empty": -4.93}}, "dipole_e_Å": -1.59}, {"state": "the leaving gas", "is": "a molecule of HF", "lengths_Å": {"F73–H90": 0.92}, "stiff_vibrations_per_cm": [4094], "bonded_neighbours_Å": {"F73": "H90 0.92", "H90": "F73 0.92"}, "loewdin_charges_e": {"F73": -0.46, "H90": 0.53, "mean of all atoms": 0.04}, "homo_lumo_gap_eV": {"r²SCAN+rVV10": 9.74, "HSE06-D3(BJ)": 10.74}}]}, "structures": {"about": "Positions in Å of the reacting groups and the atoms that hold them, with the vacuum along +z. The minima and saddles are r²SCAN+rVV10's. The slab is periodic in its plane, so two bonded atoms may be printed a cell apart.", "the path's start": "Ge45 6.00 0.09 13.26; Ge49 6.00 1.46 15.35; Ge55 3.98 2.80 15.21; Ge57 8.02 2.81 15.22; F73 5.99 -0.01 16.30; C85 5.96 3.20 18.56; O86 6.13 2.09 17.66; H87 4.96 3.19 18.99; H88 6.72 3.15 19.34; H89 6.10 4.10 17.97; H90 6.01 1.25 18.12", "saddle 1": "Ge45 5.99 -0.01 13.18; Ge49 5.99 1.32 15.23; Ge55 4.02 2.78 15.19; Ge57 7.96 2.77 15.22; F73 6.08 -0.94 15.60; C85 5.11 1.26 18.15; O86 6.08 0.81 17.17; H87 4.12 0.88 17.90; H88 5.44 0.87 19.12; H89 5.13 2.34 18.15; H90 6.06 -0.17 17.02", "saddle 2": "Ge45 6.00 -0.03 13.25; Ge49 5.98 1.48 15.19; Ge55 3.98 2.85 15.16; Ge57 7.99 2.84 15.19; F73 6.04 -1.81 16.66; C85 5.32 1.11 17.91; O86 6.01 0.56 16.76; H87 4.24 0.98 17.80; H88 5.67 0.56 18.78; H89 5.57 2.17 18.02; H90 6.03 -0.80 16.75", "the path's end": "Ge45 6.00 -0.04 13.22; Ge49 5.98 1.34 15.24; Ge55 4.03 2.79 15.19; Ge57 7.96 2.77 15.23; F73 6.04 -2.17 17.31; C85 5.30 0.87 17.88; O86 5.95 0.30 16.71; H87 4.22 0.82 17.77; H88 5.61 0.26 18.73; H89 5.63 1.90 18.03; H90 6.06 -1.24 17.04"}, "run_times": ["r²SCAN+rVV10 relaxation, with the learned potential PET-MAD choosing the steps, 10 runs (84 to 90 atoms): 72 to 359 s each on 16 vCPUs (AMD EPYC, Intel Xeon).", "r²SCAN+rVV10 single point, with a search for lower electronic states, 15 runs (84 to 90 atoms): 188 to 512 s each on 16 vCPUs (AMD EPYC, Intel Xeon, Intel Xeon 6975P-C).", "search for the step's paths with the learned potential PET-MAD and D3(BJ) (90 atoms): 1,224 s on 16 vCPUs (AMD EPYC).", "starts for a second search with the learned potential PET-MAD and D3(BJ) (90 atoms): 276 s on 8 vCPUs (AMD EPYC).", "searches for saddles and their ends with a learned potential, and not DFT (90 atoms): 57 s on one shared H100.", "single points on a second search's paths with the learned potential PET-MAD and D3(BJ) (90 atoms): 72 s on 4 vCPUs (Intel Xeon).", "r²SCAN+rVV10 relaxation of a molecule in the DFT code, with the learned potential PET-MAD choosing the steps, 2 runs (2 to 6 atoms): 18 to 41 s each on 8 vCPUs (AMD EPYC, Intel Xeon).", "r²SCAN+rVV10 single point of a molecule in the DFT code, with a search for lower electronic states, 2 runs (2 to 6 atoms): 15 to 41 s each on 8 vCPUs (AMD EPYC, Intel Xeon).", "r²SCAN+rVV10 search for saddles and their ends in the DFT code, with the learned potential PET-MAD choosing the steps (90 atoms): 7,071 s on 16 vCPUs (Intel Xeon).", "search for the lowest product with the learned potential PET-MAD and D3(BJ) (90 atoms): 258 s on 16 vCPUs (AMD EPYC).", "first guesses at the step's saddles with the learned potential PET-MAD and D3(BJ) (90 atoms): 341 s on 16 vCPUs (AMD EPYC).", "relaxations with a learned potential, and not DFT (88 atoms): 10 s on one shared H100.", "checks of the proposed structures with the learned potential PET-MAD and D3(BJ) (90 atoms): 16 s on 8 vCPUs (Intel Xeon).", "rev-vdW-DF2 single point of a molecule in the DFT code, with a search for lower electronic states, 2 runs (2 to 6 atoms): 17 to 42 s each on 8 vCPUs (AMD EPYC, Intel Xeon).", "RPBE single point of a molecule in the DFT code, with a search for lower electronic states, 2 runs (2 to 6 atoms): 8 to 9 s each on 8 vCPUs (AMD EPYC).", "HSE06-D3(BJ) single point of a molecule in the DFT code, with a search for lower electronic states, 2 runs (2 to 6 atoms): 14 to 15 s each on 8 vCPUs (AMD EPYC).", "ωB97M-V single point of a molecule in the DFT code, with a search for lower electronic states, 2 runs (2 to 6 atoms): 35 to 112 s each on 8 vCPUs (AMD EPYC, Intel Xeon).", "rev-vdW-DF2 single point, with a search for lower electronic states, 2 runs (84 to 90 atoms): 114 to 278 s each on 16 vCPUs (Intel Xeon).", "RPBE single point, with a search for lower electronic states, 2 runs (84 to 90 atoms): 110 to 143 s each on 16 vCPUs (Intel Xeon).", "HSE06-D3(BJ) single point, with a search for lower electronic states, 2 runs (84 to 90 atoms): 29 to 30 s each on one H100.", "ωB97M-V single point, with a search for lower electronic states, 2 runs (84 to 90 atoms): 92 to 106 s each on one H100.", "rev-vdW-DF2 single points on 5 structures in the DFT code, with a search for lower electronic states (90 atoms): 1,527 s on 16 vCPUs (Intel Xeon).", "RPBE single points on 5 structures in the DFT code, with a search for lower electronic states (90 atoms): 933 s on 16 vCPUs (Intel Xeon).", "HSE06-D3(BJ) single points on 5 structures in the DFT code, with a search for lower electronic states (90 atoms): 174 s on one H100.", "ωB97M-V single points on 5 structures in the DFT code, with a search for lower electronic states (90 atoms): 492 s on one H100.", "r²SCAN+rVV10 force constants by finite differences in the DFT code, 7 runs (84 to 90 atoms): 733 to 4,723 s each on 16 vCPUs (Intel Xeon).", "r²SCAN+rVV10 force constants by finite differences in the DFT code, 2 runs (2 to 6 atoms): 35 to 81 s each on 8 vCPUs (AMD EPYC)."]}